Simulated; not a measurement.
{"formula": "YScSe3", "space_group": "R3", "property": "band gap", "method": {"name": "HSE06, without phonons or spin–orbit coupling, but for the values that name the coupling", "program": "dft", "known_error": "In our tests on 150 semiconductors to which it gave 1 to 4 eV, HSE06 missed the measured gap by 0.3 eV on average, and was up to about 1 eV too narrow in ionic ones."}, "notes": ["HSE06's band edges were sought on its k-mesh, at points where the ground state's bands lie at or near their edges, and where its own levels pointed to a narrower gap. So a place that symmetry doesn't fix is usually taken from those bands, and is only rough.", "The change that spin–orbit coupling makes to the gap is from HSE06 made self-consistent with it.", "In our tests on 16 gaps under 4 eV, HSE06 with the coupling was 0.2 eV narrower than measured on average, and it can be 1 eV narrower in an ionic crystal.", "Coordinates of k are in the reciprocal axes of the conventional cell."], "structure": {"cell": {"a": 6.942, "c": 19.097}, "sites": [["Y", "3a", 0, 0, 0], ["Y", "3a", 0, 0, 0.3099], ["Sc", "3a", 0, 0, 0.4943], ["Sc", "3a", 0, 0, 0.6736], ["Se", "9b", 0.0085, 0.6883, 0.4106], ["Se", "9b", 0.017, 0.3716, 0.2466]], "relaxed_in": "r²SCAN+rVV10", "starting_structure": "a calculated one from the Alexandria database"}, "values": {"band_gap_eV": 2.19, "gap_type": "indirect", "valence_top_at": "Γ", "conduction_bottom_at": "near k = (0.33, 0.3, 0.32)", "least_direct_gap_eV": 2.36, "least_direct_gap_at": "Γ", "band_gap_with_spin_orbit_eV": 2.05, "least_direct_gap_with_spin_orbit_eV": 2.22}, "ground_state": {"method": "r²SCAN+rVV10", "program": "dft", "energy_above_hull_meV_per_atom": 38, "band_gap_eV": 1.66, "magnetic_order": "none"}, "run_times": {"this_property": ["HSE06 single point with band energies (10 atoms, 50 k-points, bands at 3 k-points): 59 s on 16 vCPUs (Intel Xeon).", "r²SCAN+SOC single point with band energies (10 atoms, 25 k-points, with a search for the band edges over many further k-points): 15 s on 16 vCPUs (Intel Xeon).", "HSE06+SOC single point with band energies (10 atoms, 50 k-points, bands at 1 k-point): 3.7 min on 32 vCPUs (Intel Xeon).", "r²SCAN single point, 2 runs (10 atoms): 10 s (50 k-points) and 23 s (162 k-points) on 4 vCPUs (Intel Xeon).", "r²SCAN single point with band energies, 3 runs (10 atoms, 50 k-points): from 13 s (bands at 15 k-points) to 18 s (bands at 26 k-points) on 4 vCPUs (Intel Xeon), summing to 49 s.", "Together these used 2.4 vCPU-hours."]}}